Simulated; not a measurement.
{"formula": "K3AcU2O9", "space_group": "P-3m1", "property": "refractive index and optical absorption", "method": {"name": "r²SCAN with spin–orbit coupling, by independent particles, with the shift that would give HSE06's gap without the coupling, and without excitons, local fields or phonons", "program": "dft", "known_error": "In our tests it missed 15 measured gaps of compounds of Tl, Pb or Bi by 0.4 eV on average, mostly too low, and eight refractive indices were 4% too high."}, "notes": ["Each transition is smeared by 0.1 eV, which limits how well an onset is placed.", "The remaining notes are on the crystal's structure and ground state.", "Where empty 5f levels set the gap, that in r²SCAN can be far narrower than a hybrid functional's, and we haven't tested it against measurement.", "With spin–orbit coupling a gap in r²SCAN is usually too narrow, so it needn't be nearer the real one than the gap without."], "caution": "Some of these results are doubtful; see the notes after them.", "structure": {"cell": {"a": 6.226, "c": 7.733}, "sites": [["K", "1a", 0, 0, 0], ["K", "2d", "1/3", "2/3", 0.3231], ["Ac", "1b", 0, 0, 0.5], ["U", "2d", "1/3", "2/3", 0.8431], ["O", "3e", 0.5, 0, 0], ["O", "6i", 0.1802, 0.8198, 0.6932]], "relaxed_in": "r²SCAN", "starting_structure": "a calculated one from the Alexandria database"}, "values": {"refractive_index_at_long_wavelengths": 1.94, "electronic_permittivity": 3.77, "refractive_index_at_589_nm": 1.99, "refractive_index_at_589_nm_by_polarisation": {"across c": 1.99, "along c": 2.0}, "birefringence_at_long_wavelengths": 0.004, "birefringence_at_589_nm": 0.004, "abbe_number": 24, "onset_of_direct_absorption_at_1_per_μm_eV": 3.89, "onset_above_band_gap_eV": 0.78, "onset_of_direct_absorption_at_10_per_μm_eV": 4.65, "direct_absorption_at_589_nm_per_μm": 0, "efficiency_of_an_ideal_solar_cell_0.5_μm_thick_by_direct_absorption_percent": 0.7}, "ground_state": {"method": "r²SCAN", "program": "dft", "energy_above_hull_meV_per_atom": 36, "magnetic_order": "none"}, "notes_on_the_results": {"notes": ["Every transition is moved up by 1.62 eV, which without the coupling would make the least direct gap 3.74 eV, as in HSE06. The coupling narrows r²SCAN's least direct gap by 0.62 eV, to 1.51 eV, which the shift makes 3.13 eV. It narrows r²SCAN's band gap by 0.61 eV, and the same change turns the 3.72 eV in HSE06 into 3.11 eV.", "Direct absorption that is under 1 per μm, but can still matter in a thick piece, begins at the least direct gap of 3.13 eV.", "Some polarisation reaches 1 per μm at 3.75 eV, and at 3.92 eV all of them do, a spread of 0.17 eV. By axis, it is first reached at 3.92 eV across c and 3.75 eV along c.", "Up to 10 eV, the mean ε₂, smoothed by 0.1 eV, has peaks of 2.7 at 5.3 eV, 3.2 at 6.1 eV, 3.7 at 7.5 eV and 3.4 at 9.3 eV.", "Sunlight (AM1.5G) offers 1.3 mA/cm² above the band gap of 3.11 eV, of which a film 500 nm thick on a mirror, with no reflection at its front, absorbs 0.3. With only the radiative loss of a perfect absorber with that gap, a film's efficiency would be 0.7%. That is as uncertain as the absorption near the edge.", "Without the coupling, by the same functional and shift, absorption would reach 1 per μm at 4.39 eV, which is 0.67 eV above its band gap of 3.72 eV; the spread between polarisations would be 0.12 eV; the index at 589 nm would be 2.00; the Abbe number would be 25.1; a film's efficiency would be 0.0%.", "With an empty 5f shell, the real absorption can begin far under HSE06's gap. UO₃'s begins about 1 eV under it (Wei et al., Chem. Sci. 16, 6744, 2025), and uranyl salts absorb from 2.5 eV (Skrodzki et al., Sci. Rep. 8, 11629, 2018), though our HSE06 gives UO₂F₂ a gap of 5.0 eV. The shift exceeds the unshifted direct gap with the coupling, so the strength of the absorption near the edge is uncertain. r²SCAN misplaces the f levels of uranium, so the transitions from or to them are unreliable."]}, "run_times": {"this_property": ["HSE06 single point with band energies (15 atoms, 36 k-points, bands at 3 k-points): 2.7 min on 16 vCPUs (Intel Xeon).", "r²SCAN+SOC single point with band energies (15 atoms, 36 k-points, with a search for the band edges over many further k-points): 2.1 min on 16 vCPUs (Intel Xeon).", "r²SCAN+SOC single point with independent-particle optics (15 atoms, 72 k-points, 4,608-point k-mesh for the optics, 178 empty bands): 63 min on 32 vCPUs (Intel Xeon).", "r²SCAN single point with independent-particle optics (15 atoms, 72 k-points, 4,608-point k-mesh for the optics, 89 empty bands): 5.5 min on 16 vCPUs (Intel Xeon).", "r²SCAN single point with independent-particle optics (15 atoms, 100 k-points, 89 empty bands, k·p interpolation between the k-points): 32 min on 4 vCPUs (Intel Xeon).", "Together these used 38 vCPU-hours."]}}